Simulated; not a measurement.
{"formula": "Ca(OH)2", "space_group": "P-3m1", "property": "the optical frequencies, with the atoms that move in each", "method": {"name": "lattice dynamics at Γ, starting from the crystal as relaxed in SCAN", "program": "VASP 6.6.1", "run_in": "SCAN", "as_run": ["VASP calculated the vibrations at Γ from displacements in SCAN, for the relaxed crystal."], "in_general": "The harmonic frequencies at the zone centre of the primitive cell are calculated in the ground state's own method and magnetic order, for a metal or an insulator. They leave out the longitudinal shift, anharmonicity and the rest of the zone, so they can't show that a crystal is stable. Against 15 or more crystals' measurements, r²SCAN's and HSE06's highest frequency was typically 2 or 3% off, more if soft. Our DFT code gives the force constants, or VASP the forces on displaced atoms, from which our own scripts take them. The scripts impose the crystal's symmetry and the acoustic sum rule, and find the modes."}, "notes": ["VASP calculated the vibrations at Γ from displacements in SCAN, for the relaxed crystal."], "values": {"lowest_optical_vibration_at_Γ_in_cm⁻¹": 259, "highest_vibration_at_Γ_without_the_longitudinal_shift_in_cm⁻¹": 3778}, "structure": {"cell": {"a": 3.572, "c": 4.795}, "sites": [["Ca", "1a", 0, 0, 0], ["O", "2d", "1/3", "2/3", 0.2383], ["H", "2d", "1/3", "2/3", 0.4389]], "relaxed_in": "SCAN", "starting_structure": "a measured one from the Crystallography Open Database"}, "notes_on_the_results": {"notes": ["Optical vibrations at Γ in cm⁻¹, each with the element that has the largest share of its kinetic energy: 259 (×2, 99% O), 289 (×2, 57% O), 351 (51% O), 369 (×2, 95% H), 375 (94% O), 730 (×2, 99% H), 3758 (94% H), 3778 (94% H). In a polar crystal these are the transverse frequencies.", "Each element's frequency in cm⁻¹, if one of its atoms moved in every primitive cell, all in step, with the other atoms held, as a root mean square over sites and directions: Ca 215, O 589 and H 2163. That leaves out the forces between an atom and its own copies, the nearest 3.6 Å away, so an atom that moved alone could be far faster. The root mean square of all the frequencies at Γ, with the three acoustic ones as zero, is 1421 cm⁻¹."]}, "run_times": {"this_calculation": ["VASP, SCAN forces in one displaced cell for Γ phonons, 6 runs (5 atoms, 240 k-points): 23 to 41 s each on 16 vCPUs, summing to 3.0 min."]}}